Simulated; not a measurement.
{"series": "A surface atom hands back one end group and leaves with two (the atom's end groups: Cl₃; the atom's bonds to the solid: 1; the earlier steps: 2 × HCl; the group that moves: Cl)", "what_changes": "the surface and its site", "about": "These values are gathered from the members' own records, and the series may have further members that aren't given here. A pair of members is compared in the methods that have both. The methods disagree on it if two put it in opposite orders, each by more than any stated margin, and it's otherwise too close to tell if one is within that margin. Signs are counted likewise. A percentage is null where the mean size is within the margin. Agreement between methods doesn't show that they're right.", "quantities": [{"quantity": "the barrier from the lowest earlier minimum on the surface to the saddle, in eV", "methods_and_checks": [{"for": ["Ge(100)-(2×1), with one Cl on each dimer atom; site 1; (*Ge)GeCl₃", "Ge(111), with one Cl on each top Ge atom; site 1; (*Ge)GeCl₃", "Si(100)-(2×1), with one Cl on each dimer atom; site 1; (*Si)SiCl₃", "Si(100)-(2×1), with one H on each dimer atom; site 1; (*Si)SiCl₃", "Si(111), with one Cl on each top Si atom; site 1; (*Si)SiCl₃", "Si(111), with one H on each top Si atom; site 1; (*Si)SiCl₃"], "about": "Plane-wave PAW DFT on slabs in the DFT code, with no zero-point terms. A learned potential proposed the structures, r²SCAN+rVV10 converged them, and any other method is a single point on those. Against seven measured activation energies of eliminations from silanes, halodisilanes and germanes in the gas, r²SCAN+rVV10 with zero-point terms was off by 0.18 eV on average (8%), and missed our mark on the changes between like reactions (0.28 eV off, or about 100% of their mean size). On those molecules ωB97M-V (7%) and CCSD(T) (5%) met our marks. Taking SiF₂, SiCl₂, GeCl₂ or GeBr₂ out of a whole dimer on a perfect (100) terrace needed about twice the energy that their measured desorption temperatures imply (2.1 eV or 93% more, for an assumed prefactor of 10¹⁴ per second), which missed our mark, so a real face probably loses them by another route. RPBE has no dispersion term, so can put a state that dispersion binds, as it does a large adsorbed molecule, far too high. The methods' agreement is therefore also counted without it. A value “on a cluster” is a hybrid's on the slab, corrected to the named method on a cluster that is cut from it, and so isn't independent of that hybrid's."}, {"for": ["Si₀.₅Ge₀.₅(100)-(2×1), with one Cl on each dimer atom; site 1; (*Si)SiCl₃"], "about": "Plane-wave PAW DFT on slabs in the DFT code, with no zero-point terms. A learned potential proposed the structures, r²SCAN+rVV10 converged them, and any other method is a single point on those. Against seven measured activation energies of eliminations from silanes, halodisilanes and germanes in the gas, r²SCAN+rVV10 with zero-point terms was off by 0.18 eV on average (8%), and missed our mark on the changes between like reactions (0.28 eV off, or about 100% of their mean size). On those molecules ωB97M-V (7%) and CCSD(T) (5%) met our marks. Taking SiF₂, SiCl₂, GeCl₂ or GeBr₂ out of a whole dimer on a perfect (100) terrace needed about twice the energy that their measured desorption temperatures imply (2.1 eV or 93% more, for an assumed prefactor of 10¹⁴ per second), which missed our mark, so a real face probably loses them by another route. RPBE has no dispersion term, so can put a state that dispersion binds, as it does a large adsorbed molecule, far too high. The methods' agreement is therefore also counted without it."}], "members": [{"member": "Ge(100)-(2×1), with one Cl on each dimer atom; site 1; (*Ge)GeCl₃", "note": "Its own record lists a doubt. Earlier steps left its group in a pit, and the value includes the relief of any strain there. Its layer is crowded, and the value includes that strain or its relief.", "r²SCAN+rVV10": 0.99, "CCSD(T) on a cluster": 1.16, "HSE06-D3(BJ)": 1.06, "rev-vdW-DF2": 0.71, "RPBE": 0.79, "ωB97M-V on a cluster": 1.05}, {"member": "Ge(111), with one Cl on each top Ge atom; site 1; (*Ge)GeCl₃", "note": "Its own record lists a doubt. One of its states has partly filled levels, and so no true spin state. On its path the group first parts from its back bond, and only then hands over its Cl. Earlier steps left its group in a pit, and the value includes the relief of any strain there. Its layer is crowded, and the value includes that strain or its relief.", "r²SCAN+rVV10": 0.4, "HSE06-D3(BJ)": 0.47, "rev-vdW-DF2": 0.11, "RPBE": -0.44}, {"member": "Si(100)-(2×1), with one Cl on each dimer atom; site 1; (*Si)SiCl₃", "note": "Its own record lists a doubt. Earlier steps left its group in a pit, and the value includes the relief of any strain there. Its layer is crowded, and the value includes that strain or its relief.", "r²SCAN+rVV10": 1.71, "CCSD(T) on a cluster": 1.93, "HSE06-D3(BJ)": 1.69, "rev-vdW-DF2": 1.44, "RPBE": 1.41, "ωB97M-V": 1.78}, {"member": "Si(100)-(2×1), with one H on each dimer atom; site 1; (*Si)SiCl₃", "note": "Its own record lists a doubt. Earlier steps left its group in a pit, and the value includes the relief of any strain there.", "r²SCAN+rVV10": 1.7, "CCSD(T) on a cluster": 1.8, "HSE06-D3(BJ)": 1.65, "rev-vdW-DF2": 1.43, "RPBE": 1.49, "ωB97M-V": 1.62}, {"member": "Si(111), with one Cl on each top Si atom; site 1; (*Si)SiCl₃", "note": "Its own record lists a doubt. On its path the group first parts from its back bond, and only then hands over its Cl. Earlier steps left its group in a pit, and the value includes the relief of any strain there. Its layer is crowded, and the value includes that strain or its relief.", "r²SCAN+rVV10": 0.43, "HSE06-D3(BJ)": 0.54, "rev-vdW-DF2": 0.28, "RPBE": 0.41}, {"member": "Si(111), with one H on each top Si atom; site 1; (*Si)SiCl₃", "note": "On its path the group first parts from its back bond, and only then hands over its Cl. Earlier steps left its group in a pit, and the value includes the relief of any strain there.", "r²SCAN+rVV10": 1.82, "CCSD(T) on a cluster": 2.08, "HSE06-D3(BJ)": 1.86, "rev-vdW-DF2": 1.56, "RPBE": 1.43, "ωB97M-V on a cluster": 1.91}, {"member": "Si₀.₅Ge₀.₅(100)-(2×1), with one Cl on each dimer atom; site 1; (*Si)SiCl₃", "note": "Its own record lists a doubt. Earlier steps left its group in a pit, and the value includes the relief of any strain there. Its layer is crowded, and the value includes that strain or its relief.", "r²SCAN+rVV10": 1.64, "HSE06-D3(BJ)": 1.63, "rev-vdW-DF2": 1.35, "RPBE": 1.31, "ωB97M-V": 1.76}], "agreement": {"margin": 0.03, "all methods but CCSD(T) on a cluster and RPBE and ωB97M-V on a cluster": {"on_each_member's_sign": {"agree": 7, "disagree": 0}, "on_each_pair's_order": {"agree": 17, "disagree": 1, "too_close_to_tell": 3}}, "all methods": {"on_each_member's_sign": {"agree": 6, "disagree": 1}, "on_each_pair's_order": {"agree": 15, "disagree": 3, "too_close_to_tell": 3}}, "HSE06-D3(BJ) against r²SCAN+rVV10": {"on_each_member's_sign": {"agree": 7, "disagree": 0}, "on_each_pair's_order": {"agree": 18, "disagree": 0, "too_close_to_tell": 3}, "mean_difference": 0.03, "mean_absolute_difference_as_percent_of_the_mean_size": 4.3, "mean_absolute_difference_in_changes_between_members_as_percent_of_their_mean_size": 9.8}, "rev-vdW-DF2 against r²SCAN+rVV10": {"on_each_member's_sign": {"agree": 7, "disagree": 0}, "on_each_pair's_order": {"agree": 19, "disagree": 0, "too_close_to_tell": 2}, "mean_difference": -0.259, "mean_absolute_difference_as_percent_of_the_mean_size": 20.8, "mean_absolute_difference_in_changes_between_members_as_percent_of_their_mean_size": 6.5}, "ωB97M-V against r²SCAN+rVV10": {"on_each_member's_sign": {"agree": 3, "disagree": 0}, "on_each_pair's_order": {"agree": 0, "disagree": 1, "too_close_to_tell": 2}, "mean_difference": 0.0367, "mean_absolute_difference_as_percent_of_the_mean_size": 5.3, "mean_absolute_difference_in_changes_between_members_as_percent_of_their_mean_size": 285.7}, "RPBE against r²SCAN+rVV10": {"on_each_member's_sign": {"agree": 6, "disagree": 1}, "on_each_pair's_order": {"agree": 17, "disagree": 1, "too_close_to_tell": 3}, "mean_difference": -0.327, "mean_absolute_difference_as_percent_of_the_mean_size": 26.4, "mean_absolute_difference_in_changes_between_members_as_percent_of_their_mean_size": 39.3}, "CCSD(T) on a cluster against r²SCAN+rVV10": {"on_each_member's_sign": {"agree": 4, "disagree": 0}, "on_each_pair's_order": {"agree": 5, "disagree": 0, "too_close_to_tell": 1}, "mean_difference": 0.188, "mean_absolute_difference_as_percent_of_the_mean_size": 12.1, "mean_absolute_difference_in_changes_between_members_as_percent_of_their_mean_size": 21.2}, "ωB97M-V on a cluster against r²SCAN+rVV10": {"on_each_member's_sign": {"agree": 2, "disagree": 0}, "on_each_pair's_order": {"agree": 1, "disagree": 0}, "mean_difference": 0.075, "mean_absolute_difference_as_percent_of_the_mean_size": 5.3, "mean_absolute_difference_in_changes_between_members_as_percent_of_their_mean_size": 3.6}}}, {"quantity": "the largest rise on the whole way from the reactants to the products, any desorption included, in eV", "methods_and_checks": [{"for": ["Ge(100)-(2×1), with one Cl on each dimer atom; site 1; (*Ge)GeCl₃", "Ge(111), with one Cl on each top Ge atom; site 1; (*Ge)GeCl₃", "Si(100)-(2×1), with one Cl on each dimer atom; site 1; (*Si)SiCl₃", "Si(100)-(2×1), with one H on each dimer atom; site 1; (*Si)SiCl₃", "Si(111), with one Cl on each top Si atom; site 1; (*Si)SiCl₃", "Si(111), with one H on each top Si atom; site 1; (*Si)SiCl₃"], "about": "Plane-wave PAW DFT on slabs in the DFT code, with no zero-point terms. A learned potential proposed the structures, r²SCAN+rVV10 converged them, and any other method is a single point on those. Against seven measured activation energies of eliminations from silanes, halodisilanes and germanes in the gas, r²SCAN+rVV10 with zero-point terms was off by 0.18 eV on average (8%), and missed our mark on the changes between like reactions (0.28 eV off, or about 100% of their mean size). On those molecules ωB97M-V (7%) and CCSD(T) (5%) met our marks. Taking SiF₂, SiCl₂, GeCl₂ or GeBr₂ out of a whole dimer on a perfect (100) terrace needed about twice the energy that their measured desorption temperatures imply (2.1 eV or 93% more, for an assumed prefactor of 10¹⁴ per second), which missed our mark, so a real face probably loses them by another route. RPBE has no dispersion term, so can put a state that dispersion binds, as it does a large adsorbed molecule, far too high. The methods' agreement is therefore also counted without it. A value “on a cluster” is a hybrid's on the slab, corrected to the named method on a cluster that is cut from it, and so isn't independent of that hybrid's."}, {"for": ["Si₀.₅Ge₀.₅(100)-(2×1), with one Cl on each dimer atom; site 1; (*Si)SiCl₃"], "about": "Plane-wave PAW DFT on slabs in the DFT code, with no zero-point terms. A learned potential proposed the structures, r²SCAN+rVV10 converged them, and any other method is a single point on those. Against seven measured activation energies of eliminations from silanes, halodisilanes and germanes in the gas, r²SCAN+rVV10 with zero-point terms was off by 0.18 eV on average (8%), and missed our mark on the changes between like reactions (0.28 eV off, or about 100% of their mean size). On those molecules ωB97M-V (7%) and CCSD(T) (5%) met our marks. Taking SiF₂, SiCl₂, GeCl₂ or GeBr₂ out of a whole dimer on a perfect (100) terrace needed about twice the energy that their measured desorption temperatures imply (2.1 eV or 93% more, for an assumed prefactor of 10¹⁴ per second), which missed our mark, so a real face probably loses them by another route. RPBE has no dispersion term, so can put a state that dispersion binds, as it does a large adsorbed molecule, far too high. The methods' agreement is therefore also counted without it."}], "members": [{"member": "Ge(100)-(2×1), with one Cl on each dimer atom; site 1; (*Ge)GeCl₃", "note": "Its own record lists a doubt. Earlier steps left its group in a pit, and the value includes the relief of any strain there. Its layer is crowded, and the value includes that strain or its relief.", "r²SCAN+rVV10": 0.99, "CCSD(T) on a cluster": 1.16, "HSE06-D3(BJ)": 1.06, "rev-vdW-DF2": 0.71, "RPBE": 0.79, "ωB97M-V on a cluster": 1.05}, {"member": "Ge(111), with one Cl on each top Ge atom; site 1; (*Ge)GeCl₃", "note": "Its own record lists a doubt. One of its states has partly filled levels, and so no true spin state. On its path the group first parts from its back bond, and only then hands over its Cl. Earlier steps left its group in a pit, and the value includes the relief of any strain there. Its layer is crowded, and the value includes that strain or its relief.", "r²SCAN+rVV10": 0.4, "HSE06-D3(BJ)": 0.47, "rev-vdW-DF2": 0.32, "RPBE": 0.0}, {"member": "Si(100)-(2×1), with one Cl on each dimer atom; site 1; (*Si)SiCl₃", "note": "Its own record lists a doubt. Earlier steps left its group in a pit, and the value includes the relief of any strain there. Its layer is crowded, and the value includes that strain or its relief.", "r²SCAN+rVV10": 1.71, "CCSD(T) on a cluster": 1.93, "HSE06-D3(BJ)": 1.69, "rev-vdW-DF2": 1.44, "RPBE": 1.41, "ωB97M-V": 1.78}, {"member": "Si(100)-(2×1), with one H on each dimer atom; site 1; (*Si)SiCl₃", "note": "Its own record lists a doubt. Earlier steps left its group in a pit, and the value includes the relief of any strain there.", "r²SCAN+rVV10": 1.93, "CCSD(T) on a cluster": 1.89, "HSE06-D3(BJ)": 2.07, "rev-vdW-DF2": 1.6, "RPBE": 1.49, "ωB97M-V": 1.76}, {"member": "Si(111), with one Cl on each top Si atom; site 1; (*Si)SiCl₃", "note": "Its own record lists a doubt. On its path the group first parts from its back bond, and only then hands over its Cl. Earlier steps left its group in a pit, and the value includes the relief of any strain there. Its layer is crowded, and the value includes that strain or its relief.", "r²SCAN+rVV10": 0.48, "HSE06-D3(BJ)": 0.55, "rev-vdW-DF2": 0.31, "RPBE": 0.41}, {"member": "Si(111), with one H on each top Si atom; site 1; (*Si)SiCl₃", "note": "On its path the group first parts from its back bond, and only then hands over its Cl. Earlier steps left its group in a pit, and the value includes the relief of any strain there.", "r²SCAN+rVV10": 1.82, "CCSD(T) on a cluster": 2.08, "HSE06-D3(BJ)": 1.95, "rev-vdW-DF2": 1.59, "RPBE": 1.43, "ωB97M-V on a cluster": 1.91}, {"member": "Si₀.₅Ge₀.₅(100)-(2×1), with one Cl on each dimer atom; site 1; (*Si)SiCl₃", "note": "Its own record lists a doubt. Earlier steps left its group in a pit, and the value includes the relief of any strain there. Its layer is crowded, and the value includes that strain or its relief.", "r²SCAN+rVV10": 1.64, "HSE06-D3(BJ)": 1.63, "rev-vdW-DF2": 1.35, "RPBE": 1.31, "ωB97M-V": 1.76}], "agreement": {"margin": 0.03, "all methods but CCSD(T) on a cluster and RPBE and ωB97M-V on a cluster": {"on_each_member's_sign": {"agree": 7, "disagree": 0}, "on_each_pair's_order": {"agree": 16, "disagree": 0, "too_close_to_tell": 5}}, "all methods": {"on_each_member's_sign": {"agree": 6, "disagree": 0, "too_close_to_tell": 1}, "on_each_pair's_order": {"agree": 15, "disagree": 2, "too_close_to_tell": 4}}, "HSE06-D3(BJ) against r²SCAN+rVV10": {"on_each_member's_sign": {"agree": 7, "disagree": 0}, "on_each_pair's_order": {"agree": 21, "disagree": 0}, "mean_difference": 0.0643, "mean_absolute_difference_as_percent_of_the_mean_size": 5.7, "mean_absolute_difference_in_changes_between_members_as_percent_of_their_mean_size": 9.5}, "rev-vdW-DF2 against r²SCAN+rVV10": {"on_each_member's_sign": {"agree": 7, "disagree": 0}, "on_each_pair's_order": {"agree": 19, "disagree": 0, "too_close_to_tell": 2}, "mean_difference": -0.236, "mean_absolute_difference_as_percent_of_the_mean_size": 18.4, "mean_absolute_difference_in_changes_between_members_as_percent_of_their_mean_size": 13.0}, "ωB97M-V against r²SCAN+rVV10": {"on_each_member's_sign": {"agree": 3, "disagree": 0}, "on_each_pair's_order": {"agree": 0, "disagree": 0, "too_close_to_tell": 3}, "mean_difference": 0.00667, "mean_absolute_difference_as_percent_of_the_mean_size": 6.8, "mean_absolute_difference_in_changes_between_members_as_percent_of_their_mean_size": 100.0}, "RPBE against r²SCAN+rVV10": {"on_each_member's_sign": {"agree": 6, "disagree": 0, "too_close_to_tell": 1}, "on_each_pair's_order": {"agree": 20, "disagree": 0, "too_close_to_tell": 1}, "mean_difference": -0.304, "mean_absolute_difference_as_percent_of_the_mean_size": 23.7, "mean_absolute_difference_in_changes_between_members_as_percent_of_their_mean_size": 20.0}, "CCSD(T) on a cluster against r²SCAN+rVV10": {"on_each_member's_sign": {"agree": 4, "disagree": 0}, "on_each_pair's_order": {"agree": 4, "disagree": 2}, "mean_difference": 0.152, "mean_absolute_difference_as_percent_of_the_mean_size": 10.7, "mean_absolute_difference_in_changes_between_members_as_percent_of_their_mean_size": 32.4}, "ωB97M-V on a cluster against r²SCAN+rVV10": {"on_each_member's_sign": {"agree": 2, "disagree": 0}, "on_each_pair's_order": {"agree": 1, "disagree": 0}, "mean_difference": 0.075, "mean_absolute_difference_as_percent_of_the_mean_size": 5.3, "mean_absolute_difference_in_changes_between_members_as_percent_of_their_mean_size": 3.6}}}, {"quantity": "the reaction energy, in eV", "methods_and_checks": [{"for": ["Ge(100)-(2×1), with one Cl on each dimer atom; site 1; (*Ge)GeCl₃", "Ge(111), with one Cl on each top Ge atom; site 1; (*Ge)GeCl₃", "Si(100)-(2×1), with one Cl on each dimer atom; site 1; (*Si)SiCl₃", "Si(100)-(2×1), with one H on each dimer atom; site 1; (*Si)SiCl₃", "Si(111), with one Cl on each top Si atom; site 1; (*Si)SiCl₃", "Si(111), with one H on each top Si atom; site 1; (*Si)SiCl₃"], "about": "Plane-wave PAW DFT on slabs in the DFT code, with no zero-point terms. A learned potential proposed the structures, r²SCAN+rVV10 converged them, and any other method is a single point on those. Against seven measured activation energies of eliminations from silanes, halodisilanes and germanes in the gas, r²SCAN+rVV10 with zero-point terms was off by 0.18 eV on average (8%), and missed our mark on the changes between like reactions (0.28 eV off, or about 100% of their mean size). On those molecules ωB97M-V (7%) and CCSD(T) (5%) met our marks. Taking SiF₂, SiCl₂, GeCl₂ or GeBr₂ out of a whole dimer on a perfect (100) terrace needed about twice the energy that their measured desorption temperatures imply (2.1 eV or 93% more, for an assumed prefactor of 10¹⁴ per second), which missed our mark, so a real face probably loses them by another route. RPBE has no dispersion term, so can put a state that dispersion binds, as it does a large adsorbed molecule, far too high. The methods' agreement is therefore also counted without it. A value “on a cluster” is a hybrid's on the slab, corrected to the named method on a cluster that is cut from it, and so isn't independent of that hybrid's."}, {"for": ["Si₀.₅Ge₀.₅(100)-(2×1), with one Cl on each dimer atom; site 1; (*Si)SiCl₃"], "about": "Plane-wave PAW DFT on slabs in the DFT code, with no zero-point terms. A learned potential proposed the structures, r²SCAN+rVV10 converged them, and any other method is a single point on those. Against seven measured activation energies of eliminations from silanes, halodisilanes and germanes in the gas, r²SCAN+rVV10 with zero-point terms was off by 0.18 eV on average (8%), and missed our mark on the changes between like reactions (0.28 eV off, or about 100% of their mean size). On those molecules ωB97M-V (7%) and CCSD(T) (5%) met our marks. Taking SiF₂, SiCl₂, GeCl₂ or GeBr₂ out of a whole dimer on a perfect (100) terrace needed about twice the energy that their measured desorption temperatures imply (2.1 eV or 93% more, for an assumed prefactor of 10¹⁴ per second), which missed our mark, so a real face probably loses them by another route. RPBE has no dispersion term, so can put a state that dispersion binds, as it does a large adsorbed molecule, far too high. The methods' agreement is therefore also counted without it."}], "members": [{"member": "Ge(100)-(2×1), with one Cl on each dimer atom; site 1; (*Ge)GeCl₃", "note": "Its own record lists a doubt. Earlier steps left its group in a pit, and the value includes the relief of any strain there. Its layer is crowded, and the value includes that strain or its relief.", "r²SCAN+rVV10": 0.66, "CCSD(T) on a cluster": 0.66, "HSE06-D3(BJ)": 0.78, "rev-vdW-DF2": 0.3, "RPBE": -0.89, "ωB97M-V on a cluster": 0.56}, {"member": "Ge(111), with one Cl on each top Ge atom; site 1; (*Ge)GeCl₃", "note": "Its own record lists a doubt. One of its states has partly filled levels, and so no true spin state. On its path the group first parts from its back bond, and only then hands over its Cl. Earlier steps left its group in a pit, and the value includes the relief of any strain there. Its layer is crowded, and the value includes that strain or its relief.", "r²SCAN+rVV10": 0.03, "CCSD(T) on a cluster": -0.04, "HSE06-D3(BJ)": 0.1, "rev-vdW-DF2": -0.24, "RPBE": -1.59, "ωB97M-V on a cluster": -0.14}, {"member": "Si(100)-(2×1), with one Cl on each dimer atom; site 1; (*Si)SiCl₃", "note": "Its own record lists a doubt. Earlier steps left its group in a pit, and the value includes the relief of any strain there. Its layer is crowded, and the value includes that strain or its relief.", "r²SCAN+rVV10": 1.4, "CCSD(T) on a cluster": 1.37, "HSE06-D3(BJ)": 1.51, "rev-vdW-DF2": 1.06, "RPBE": -0.22, "ωB97M-V": 1.27}, {"member": "Si(100)-(2×1), with one H on each dimer atom; site 1; (*Si)SiCl₃", "note": "Its own record lists a doubt. Earlier steps left its group in a pit, and the value includes the relief of any strain there.", "r²SCAN+rVV10": 1.93, "CCSD(T) on a cluster": 1.89, "HSE06-D3(BJ)": 2.07, "rev-vdW-DF2": 1.6, "RPBE": 0.73, "ωB97M-V": 1.76}, {"member": "Si(111), with one Cl on each top Si atom; site 1; (*Si)SiCl₃", "note": "Its own record lists a doubt. On its path the group first parts from its back bond, and only then hands over its Cl. Earlier steps left its group in a pit, and the value includes the relief of any strain there. Its layer is crowded, and the value includes that strain or its relief.", "r²SCAN+rVV10": 0.42, "CCSD(T) on a cluster": 0.37, "HSE06-D3(BJ)": 0.55, "rev-vdW-DF2": 0.15, "RPBE": -1.26, "ωB97M-V on a cluster": 0.23}, {"member": "Si(111), with one H on each top Si atom; site 1; (*Si)SiCl₃", "note": "On its path the group first parts from its back bond, and only then hands over its Cl. Earlier steps left its group in a pit, and the value includes the relief of any strain there.", "r²SCAN+rVV10": 1.82, "CCSD(T) on a cluster": 1.74, "HSE06-D3(BJ)": 1.95, "rev-vdW-DF2": 1.5, "RPBE": 0.76, "ωB97M-V on a cluster": 1.65}, {"member": "Si₀.₅Ge₀.₅(100)-(2×1), with one Cl on each dimer atom; site 1; (*Si)SiCl₃", "note": "Its own record lists a doubt. Earlier steps left its group in a pit, and the value includes the relief of any strain there. Its layer is crowded, and the value includes that strain or its relief.", "r²SCAN+rVV10": 1.47, "HSE06-D3(BJ)": 1.57, "rev-vdW-DF2": 1.12, "RPBE": -0.07, "ωB97M-V": 1.29}], "agreement": {"margin": 0.03, "all methods but CCSD(T) on a cluster and RPBE and ωB97M-V on a cluster": {"on_each_member's_sign": {"agree": 6, "disagree": 1}, "on_each_pair's_order": {"agree": 20, "disagree": 0, "too_close_to_tell": 1}}, "all methods": {"on_each_member's_sign": {"agree": 2, "disagree": 5}, "on_each_pair's_order": {"agree": 19, "disagree": 0, "too_close_to_tell": 2}}, "HSE06-D3(BJ) against r²SCAN+rVV10": {"on_each_member's_sign": {"agree": 6, "disagree": 0, "too_close_to_tell": 1}, "on_each_pair's_order": {"agree": 21, "disagree": 0}, "mean_difference": 0.114, "mean_absolute_difference_as_percent_of_the_mean_size": 10.3, "mean_absolute_difference_in_changes_between_members_as_percent_of_their_mean_size": 3.1}, "rev-vdW-DF2 against r²SCAN+rVV10": {"on_each_member's_sign": {"agree": 6, "disagree": 0, "too_close_to_tell": 1}, "on_each_pair's_order": {"agree": 21, "disagree": 0}, "mean_difference": -0.32, "mean_absolute_difference_as_percent_of_the_mean_size": 29.0, "mean_absolute_difference_in_changes_between_members_as_percent_of_their_mean_size": 4.8}, "ωB97M-V against r²SCAN+rVV10": {"on_each_member's_sign": {"agree": 3, "disagree": 0}, "on_each_pair's_order": {"agree": 2, "disagree": 0, "too_close_to_tell": 1}, "mean_difference": -0.16, "mean_absolute_difference_as_percent_of_the_mean_size": 10.0, "mean_absolute_difference_in_changes_between_members_as_percent_of_their_mean_size": 9.4}, "RPBE against r²SCAN+rVV10": {"on_each_member's_sign": {"agree": 2, "disagree": 4, "too_close_to_tell": 1}, "on_each_pair's_order": {"agree": 20, "disagree": 0, "too_close_to_tell": 1}, "mean_difference": -1.47, "mean_absolute_difference_as_percent_of_the_mean_size": 132.9, "mean_absolute_difference_in_changes_between_members_as_percent_of_their_mean_size": 29.9}, "CCSD(T) on a cluster against r²SCAN+rVV10": {"on_each_member's_sign": {"agree": 5, "disagree": 0, "too_close_to_tell": 1}, "on_each_pair's_order": {"agree": 15, "disagree": 0}, "mean_difference": -0.045, "mean_absolute_difference_as_percent_of_the_mean_size": 4.3, "mean_absolute_difference_in_changes_between_members_as_percent_of_their_mean_size": 3.7}, "ωB97M-V on a cluster against r²SCAN+rVV10": {"on_each_member's_sign": {"agree": 3, "disagree": 0, "too_close_to_tell": 1}, "on_each_pair's_order": {"agree": 6, "disagree": 0}, "mean_difference": -0.158, "mean_absolute_difference_as_percent_of_the_mean_size": 21.5, "mean_absolute_difference_in_changes_between_members_as_percent_of_their_mean_size": 4.8}}}]}